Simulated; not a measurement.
{"formula": "CaScBO4", "space_group": "P2_1/m", "property": "relaxed structure and formation energy", "method": {"name": "r²SCAN", "program": "dft", "known_error": "On oxides and halides in our tests, it missed measured formation enthalpies by 0.07 eV per atom and volumes by 1% on average. Its competing phases and elements may have used any of our builds. Put on one zero, their energies agreed within 0.13 meV per atom in nine of ten, but about one magnetic run in fifty ended in another state."}, "notes": ["A learned potential took the relaxation's first steps, and DFT finished it. No distortion of lower symmetry was looked for, except any that an order of spins or orbitals brings, so the crystal may be unstable against one.", "The hull is built from a list of measured and predicted phases of these elements, in the same method. Most of those were relaxed by a learned potential and then loosely by DFT, which in a few left the potential's cell as it was.", "In our tests the cohesive energies of 22 transition metals missed by 0.4 eV per atom on average, and a compound carries its elements' errors in proportion.", "A label such as O1 counts that element's sites, in the structure's order.", "The gap in r²SCAN is typically 20 to 30% too narrow, by our tests."], "structure": {"cell": {"a": 4.837, "b": 5.055, "c": 6.23, "beta": 107.66}, "sites": [["Ca", "2e", 0.2092, 0.25, 0.4267], ["Sc", "2e", 0.2868, 0.25, 0.9574], ["B", "2e", 0.7339, 0.25, 0.8149], ["O", "2e", 0.9101, 0.25, 0.0542], ["O", "2e", 0.9231, 0.25, 0.6681], ["O", "4f", 0.4656, 0.5197, 0.2262]], "relaxed_in": "r²SCAN", "before_relaxation": {"source": "a calculated one from the Alexandria database", "space_group": "P2_1/m", "cell": {"a": 4.889, "b": 5.127, "c": 6.276, "beta": 107.49}, "sites": [["Ca", "2e", 0.2082, 0.25, 0.426], ["Sc", "2e", 0.2882, 0.25, 0.9579], ["B", "2e", 0.737, 0.25, 0.8161], ["O", "2e", 0.9126, 0.25, 0.0548], ["O", "2e", 0.9263, 0.25, 0.6691], ["O", "4f", 0.4625, 0.521, 0.2252]]}}, "values": {"formation_energy_eV_per_atom": -3.274, "energy_above_hull_meV_per_atom": 86, "cohesive_energy_eV_per_atom": 6.65, "band_gap_eV": 4.11, "gap_is_direct": false, "least_direct_gap_eV": 4.27, "density_g_per_cm3": 3.66, "volume_Å3_per_atom": 10.37, "magnetic_order": "none", "dimensions_of_bonding": 3, "is_polar": false, "nearest_neighbours_Å": {"B–O": 1.48, "Sc–O": 2.09, "Ca–O": 2.33}, "neighbours": {"Ca": "8 O at 2.33 to 2.63 Å", "Sc": "8 O (6 at 2.09 to 2.22 and 2 at 2.69 Å) [1 more O at 2.89 Å]", "B": "4 O at 1.48 Å", "O1": "1 B at 1.48 Å, 3 Sc (1 at 2.09 and 2 at 2.69 Å) and 1 Ca at 2.33 Å", "O2": "1 B at 1.48 Å, 1 Sc at 2.10 Å and 3 Ca (1 at 2.33 and 2 at 2.63 Å)", "O3": "1 B at 1.48 Å, 2 Sc at 2.13 and 2.22 Å and 2 Ca at 2.43 and 2.54 Å"}, "shortest_distances_of_other_pairs_Å": {"Sc–B": 2.55, "Ca–B": 2.93, "Ca–Sc": 3.06, "Sc–Sc": 3.2, "Ca–Ca": 3.53}, "lowest_mixture_of_other_formulas": [{"formula": "Ca2B2O5", "space_group": "P2_12_12_1", "share_of_atoms": 0.643, "formation_energy_eV_per_atom": -3.066, "structure_is_from": "the Materials Project"}, {"formula": "Sc2O3", "space_group": "Ia-3", "share_of_atoms": 0.357, "formation_energy_eV_per_atom": -3.857, "structure_is_from": "the Materials Project"}], "energy_above_that_mixture_meV_per_atom": 75}, "measured": ["Measured on CaScBO4 (Pnma): volume 11.65 Å³/atom (296 K, diffraction)."], "notes_on_the_results": {"notes": ["Through its 8 O, Ca shares faces with 2 Sc, edges with 4 Ca, 2 Sc and 3 B, and corners with 2 Ca, 4 Sc and 2 B. Through its 8 O, Sc shares faces with 2 Ca, edges with 2 Ca, 4 Sc and 4 B, and corners with 4 Ca and 2 Sc. Through its 4 O, B shares edges with 3 Ca and 4 Sc, and corners with 2 Ca.", "The formation energy is relative to fcc Ca, hcp Sc (ferromagnetic in r²SCAN, unlike the real metal; the moments lower that metal by about 40 meV per Sc atom), α-rhombohedral B and O₂ molecules.", "The crystal lies 86 meV per atom above another structure of this formula, a measured one (COD 7044319) in space group Pnma. That structure has a formation energy of −3.360 eV per atom and 11.5 Å³ per atom, and is listed with 28 atoms in its primitive cell. On its own mesh of k-points, that structure's gap is 4.8 eV in r²SCAN.", "No moments survive from a start with parallel spins.", "The band gap is indirect, from Γ to the zone-boundary point k = (0.5, 0, 0). The least direct gap lies at a point near k = (0.29, 0, −0.04). Here k is in the reciprocal axes of the conventional cell."]}, "run_times": {"relaxation_and_ground_state": ["The learned potential PET-MAD, first guess at the structure, which DFT may not use (14 atoms): 21 s on 4 vCPUs (AMD EPYC).", "r²SCAN single point, 2 runs (14 atoms): 9 s (60 k-points, spin-polarised) and 17 s (240 k-points) on 4 vCPUs (Intel Xeon).", "r²SCAN relaxation (14 atoms, 60 k-points, 5 steps): 15 s on 4 vCPUs (Intel Xeon).", "r²SCAN single point with band energies (14 atoms, 60 k-points, bands at 144 k-points): 12 s on 16 vCPUs (Intel Xeon).", "r²SCAN single point with band energies (14 atoms, 60 k-points, bands at 40 k-points): 8 s on 4 vCPUs (Intel Xeon).", "Together these used 7.9 vCPU-minutes."]}}